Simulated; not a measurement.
{"formula": "Bi2Sb2Te3", "space_group": "R-3m", "property": "optical response and colour of a metal", "method": {"name": "r²SCAN+rVV10", "program": "dft", "known_error": "In our tests on 21 metals, its reflectance near 633 nm missed the measured one by 4 percentage points in the median, but by 19 to 28 in copper, TiN and AuAl₂, and in an earlier test by 38 in VN."}, "notes": ["The spectrum is that of independent particles, without local fields or spin–orbit coupling. The free electrons' damping isn't calculated, but taken as 0.1 eV. The transitions between bands are smeared by 0.1 eV, and their lifetimes, which would smooth peaks and dips, are left out.", "A reflectance is a flat surface's at normal incidence, and the colour is that of its mirror reflection in daylight. They and ε are means over polarisations. The film is free-standing and has that mean ε, and the sunlight is AM1.5G. The sphere is far smaller than the wavelength, and a value for a range is a mean over photon energy.", "Local fields would change ε most for light polarised perpendicular to its layers."], "caution": "Some of these results are doubtful; see the notes after them.", "structure": {"cell": {"a": 4.372, "c": 42.358}, "sites": [["Bi", "6c", 0, 0, 0.1468], ["Sb", "6c", 0, 0, 0.2879], ["Te", "3a", 0, 0, 0], ["Te", "6c", 0, 0, 0.4181]], "relaxed_in": "r²SCAN+rVV10", "starting_structure": "a calculated one from the Materials Project"}, "values": {"unscreened_plasma_energy_of_free_electrons_eV": null, "polarisation_of_plasmon_and_onset": "none, as they are those of the mean ε", "lowest_plasmon_eV": null, "interband_onset_eV": null, "reflectance_percent": {"450 nm": 75, "550 nm": 73, "633 nm": 73, "650 nm": 73}, "permittivity_at_633_nm": {"ε1": -18, "ε2": 47}, "interband_ε2": {"0.5 eV": 44, "0.75 eV": 45, "1 eV": 46, "1.25 eV": 53, "1.5 eV": 60, "2 eV": 44, "3 eV": 12, "5 eV": 2.8}, "plasmonic_quality_−ε1/ε2_at_633_nm": 0.39, "colour_CIELAB": {"L*": 88, "a*": 0, "b*": -1, "C*": 1}, "sunlight_absorbed_by_an_opaque_piece_percent": 31, "daylight_through_a_10_nm_film_percent": 10, "width_of_hyperbolic_range_eV": 0.0, "absorption_of_a_small_sphere_in_water_um2_per_um3": {"400 to 700 nm": 8.3, "700 to 1350 nm": 2.0}, "mean_interband_ε2_from_800_to_2500_nm": 50}, "ground_state": {"method": "r²SCAN+rVV10", "program": "dft", "energy_above_hull_meV_per_atom": 95, "magnetic_order": "none"}, "notes_on_the_results": {"notes": ["In this method it is a semimetal, whose few free carriers depend on how the Fermi level is smeared. Their plasma energy comes out about 1.0 eV (1.1 across c and 0.6 along c), which is too rough to count as a value, and the plasmon gets none either.", "Up to 8 eV, the mean ε₂ of the transitions between bands has local peaks of 62 at 1.7 eV and 5.5 at 7.3 eV. It is already over 1 at 0.3 eV, the lowest energy that is looked at, so no onset is given.", "Between 0.5 and 5 eV, a small sphere of it in water absorbs with its most prominent peak at 4.86 eV, where its cross-section for each volume is 184 μm² per μm³ and ε is −3.3 + 2.7i. The sphere's plasmon needs ε₁ near −3.5 and a small ε₂.", "From 6.83 eV to 7.25 eV, ε₁ is negative for one polarisation and positive for another, and that is the widest of several such stretches. But to count as hyperbolic it has to be larger in size than ε₂ in both, and no such range is 0.05 eV wide. Within that stretch it comes nearest at 7.00 eV, where ε is −0.48 + 4.6i across c and 0.47 + 4.4i along c.", "The remaining notes are on the crystal's structure and ground state.", "The ground state's bands, in r²SCAN+rVV10, touch or overlap only slightly, and that functional can close a real gap."]}, "run_times": {"this_property": ["r²SCAN+rVV10 single point with independent-particle optics (7 atoms, 128 k-points, 63 empty bands): 22 min on 4 vCPUs (AMD EPYC)."]}}